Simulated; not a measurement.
{"formula": "SrAgAl2", "space_group": "Cmcm", "property": "optical response and colour of a metal", "method": {"name": "r²SCAN", "program": "dft", "known_error": "In our tests on 21 metals, its reflectance near 633 nm missed the measured one by 4 percentage points in the median, but by 19 to 28 in copper, TiN and AuAl₂, and in an earlier test by 38 in VN."}, "notes": ["The spectrum is that of independent particles, without local fields or spin–orbit coupling. The free electrons' damping isn't calculated, but taken as 0.1 eV. The transitions between bands are smeared by 0.1 eV, and their lifetimes, which would smooth peaks and dips, are left out.", "A reflectance is a flat surface's at normal incidence, and the colour is that of its mirror reflection in daylight. They and ε are means over polarisations. The film is free-standing and has that mean ε, and the sunlight is AM1.5G. The sphere is far smaller than the wavelength, and a value for a range is a mean over photon energy. The dip is the lowest clear local minimum from 390 to 750 nm, and its place is only rough.", "r²SCAN puts the filled d bands of Ag too high, so any transitions from them begin too low, in a true metal by some tenths of an eV.", "The lowest plasmon is taken as the first energy at which ε₁ rises through zero with an ε₂ under 2, or under 5 if that zero is sharp. The strongest peak of energy loss can lie far higher. Over 8 eV ε₁ often grazes zero, so the plasmon can be many eV wide, and another zero could have counted. Its energy hasn't been tested against measurement."], "structure": {"cell": {"a": 4.332, "b": 11.698, "c": 7.474}, "sites": [["Sr", "4c", 0, 0.0505, 0.25], ["Ag", "4c", 0, 0.7742, 0.25], ["Al", "8f", 0, 0.328, 0.0627]], "relaxed_in": "r²SCAN", "starting_structure": "a calculated one from the Alexandria database"}, "values": {"unscreened_plasma_energy_of_free_electrons_eV": 4.55, "least_unscreened_plasma_energy_over_polarisations_eV": 3.92, "polarisation_of_plasmon_and_onset": "along c", "lowest_plasmon_eV": 11.07, "interband_onset_eV": null, "reflectance_percent": {"450 nm": 51, "550 nm": 51, "633 nm": 47, "650 nm": 47}, "permittivity_at_633_nm": {"ε1": 1.4, "ε2": 14}, "dip_in_reflectance": {"wavelength_nm": 630, "reflectance_percent": 47}, "interband_ε2": {"0.5 eV": 42, "0.75 eV": 36, "1 eV": 23, "1.25 eV": 18, "1.5 eV": 15, "2 eV": 14, "3 eV": 13, "5 eV": 3.7}, "colour_CIELAB": {"L*": 76, "a*": -3, "b*": -2, "C*": 3}, "sunlight_absorbed_by_an_opaque_piece_percent": 42, "daylight_through_a_10_nm_film_percent": 27, "width_of_hyperbolic_range_eV": 0.0, "absorption_of_a_small_sphere_in_water_um2_per_um3": {"400 to 700 nm": 18, "700 to 1350 nm": 7.7}, "mean_interband_ε2_from_800_to_2500_nm": 26}, "ground_state": {"method": "r²SCAN", "program": "dft", "energy_above_hull_meV_per_atom": 35, "magnetic_order": "none"}, "notes_on_the_results": {"notes": ["The free electrons' plasma energy is 4.55 eV (4.8 along a, 3.9 along b and 4.9 along c). The plasmon is given for light polarised along c, where the crystal conducts best. That polarisation's ε₁ first rises through zero at 1.79 eV, but with an ε₂ of 11 that is too damped to count as a plasmon. The lowest zero that is sharp, or has little loss, is the plasmon at 11.07 eV.", "Up to 8 eV, the mean ε₂ of the transitions between bands has a local peak of 17 at 2.4 eV. For light polarised along c, the ε₂ of the transitions between bands is already over 1 at 0.3 eV, the lowest energy that is looked at, so no onset is given. A clear window, in which it stays under 1 just above the plasmon, is looked for only where the plasmon lies under 5 eV.", "At 633 nm, by axis, ε is 2.7 + 14i along a, −2.0 + 14i along b and 3.6 + 15i along c. Depending on the polarisation, it reflects 45% along a, 50% along b and 45% along c, a contrast of 5 points.", "The absorption of a small sphere of it in water has no strong, clear peak between 0.5 and 5 eV, but rises to 151 μm² per μm³ by 5 eV. The sphere's plasmon needs ε₁ near −3.5 and a small ε₂.", "From 1.61 eV to 2.43 eV, ε₁ is negative for one polarisation and positive for another, and that is the widest of several such stretches. But to count as hyperbolic it has to be larger in size than ε₂ in both, and no such range is 0.05 eV wide. Within that stretch it comes nearest at 2.18 eV, where ε is 3.5 + 17i along a, −3.0 + 14i along b and 2.3 + 18i along c."]}, "run_times": {"this_property": ["r²SCAN single point with independent-particle optics (8 atoms, 320 k-points, 80-point k-mesh for the optics, 100 bands, k·p interpolation between the k-points): 83 s on 4 vCPUs (AMD EPYC)."]}}